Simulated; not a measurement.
{"property": "capture of carriers at a defect's level", "host": "wurtzite ZnO", "formula": "ZnO", "space_group": "P6_3mc", "defect": "a vacancy of O next to an interstitial H", "symbol": "v_O–H_i", "level": "(+2/+1)", "method": "Every value is calculated by DFT, and not measured, in our plane-wave PAW DFT code. Each is under its method's name: the screened hybrid HSE06; DD-r²SCAN, which is r²SCAN with a share of 1/ε∞ = 0.229 of unscreened exact exchange; the middle-range hybrid HISS; or plain r²SCAN, whose gap is too narrow. The cell has 140 sites, on r²SCAN's lattice, with one mean-value k-point and smooth cutoffs centred on 510 eV (HSE06 and HISS) and 540 eV (DD-r²SCAN and r²SCAN). Each charge's start came from a search of many sites, shapes and spins in r²SCAN and HSE06, on an earlier build. HSE06 relaxed those starts. To find two states that a downhill path joins, one charge's structure is then given the other charge and relaxed. Each method relaxed both states at those spins, and followed each along the line through the minima, with closed shells kept unpolarised. Lower electronic states were searched for at both minima's structures, and not at the other points. The points take a looser SCF tolerance than the default, which moved a test's energy by under 0.2 meV. Where the carrier leaves its orbital on the defect, the difference of the two curves is extended as a straight line. Levels have Kumagai and Oba's correction (Phys. Rev. B 89, 195205), and count from that method's own band edges. The ions beyond the cell are added, as a second vibration that a point charge displaces, to the relaxation energies, Huang–Rhys factors, light, barriers and cross-sections. Cross-sections follow Alkauskas, Yan and Van de Walle (Phys. Rev. B 90, 075202), on each method's anharmonic curves. All take HSE06's electron–phonon coupling with the bands within 26 meV of the edge, uncorrected for the cell's charge, and a point charge's Sommerfeld factor at HSE06's harmonic mean mass. That analysis is by our own code. There is no spin–orbit coupling, dispersion term, vibrational entropy or narrowing of the gap by vibrations.", "lab_check": {"result": "This kind missed most of the marks that were set before it was compared with measurements. Only its levels passed. The figures are HSE06's, mostly for Si, Ge and GaN, and no gate oxide or silicon nitride was checked.", "levels": "Passed in HSE06 and DD-r²SCAN, and missed in the other two. 55 of 57 were found, and missed by 0.13 eV on average (10% of the gap), and by up to 0.67. DD-r²SCAN's missed by 0.13, HISS's by 0.18 and r²SCAN's by 0.28. Differences within a host missed by 0.14 eV, which is 90% of their mean size, though those over 0.2 eV had the right sign in 93% of pairs. The only three in oxides (Ga₂O₃ and ZnO) were all about 0.4 eV too shallow (34 to 71% of their depth). HSE06's gaps of GaN and AlN are 8% too narrow, and the other hybrids' 5 to 16% too wide. Oxides' gaps may be further off.", "relaxation_energies": "Missed. 20 were too large by 0.17 eV on average (53% of the measured mean), as an offset and not a factor, and the other hybrids' were larger still. In GaN about 0.07 eV of that comes from how the measured ones are defined. Changes within a host were good to 28%, and those over 0.1 eV had the right sign in 96% of pairs. Ten phonon energies were 37% too low, largely as they leave out the ions beyond the cell.", "light": "Missed. All 16 energies were too low, by 0.45 eV on average (17%; DD-r²SCAN's missed by 12% and HISS's by 11%) and by up to 1.3 in ZnO, though changes over 0.2 eV within a host all had the right sign. Ten widths in GaN were within 11% on average, but their order was unreliable.", "cross_sections": "Missed badly. 30 of 44 got a value. The 16 that release under three times their relaxation energy were off by a median factor of 10, and by up to 10⁵. The other 14 were off by a median factor of about 6,000, and by up to 10¹⁰ or more, nearly all too low, as were all 7 at attractive centres.", "barriers": "Missed. The cross-sections' own had a value for only 11, which missed by 0.02 eV on average, or as much as their size. Of the 16 classical barriers on the curves, 8 were under 0.1 eV, and the rest were 0.12 to 2.3 eV. So a high barrier or a small cross-section here doesn't show that the real capture is slow."}, "known_error": "A random sample, of 69 levels of 25 defects, was repeated in HSE06 in a cell about twice as large, at one k-point. In gaps over 2 eV the levels moved by 0.3% of the gap on average, the relaxation energies by 1.5% of their mean and the barriers by 5% of theirs. In narrower gaps those were 1.3%, 7% and 27%, the last mostly in a few cases. Cross-sections typically moved under twofold, but at worst by over 10⁵ (in Ge). By the later, fuller set of those repeats, about one in nine distances between the minima, and one in seven Huang–Rhys factors, moved by 10% or more. Searching 26 crossings in all coordinates changed their barriers by about 20% of their mean, and lowered 5 by over 0.1 eV. In a small cell, VASP's HSE06 repeated 172 sums of the two relaxation energies to 0.3% of their mean in the wider gaps, and to 0.5% in the narrower. In one more it ended in another electronic state, and was 55% higher. A barrier that rests on an extended curve is rough. Searching 61 defects again, with three times the random moves, found a lower state at 7 of their 183 stable charges (4%).", "definitions": "Q is the mass-weighted distance along the straight line from the higher charge's minimum (x = 0) to the lower's (x = 1). A charge's relaxation energy is its energy at the other's structure above its own minimum. Its phonon energy is from the cell's curvature along Q about that minimum, and its Huang–Rhys factor counts the phonons in its relaxation. A barrier on the curves is the least classical energy at which the two states meet, with the carrier at its band's edge. Tunnelling or a crossing off the line can make a real activation energy far lower, and a repulsive centre's field adds to it. Marcus's is (released − λ)²/4λ, for the mean relaxation energy λ, where the two are within twofold. A capture is inverted if it releases more than the final charge's relaxation energy. Light's energies are vertical ones, between the level and that band's edge. They're given where they lie in the gap and both charges keep the carrier on the defect, and don't show that it glows. A width is at half height, for a Gaussian. It takes one vibration along the line for all those in the cell, and so is narrower than they would give wherever soft and stiff ones both take part. A cross-section is for direct capture by many phonons alone, into one final structure, and is the coefficient over √(3kT/m), with the density-of-states mass. It leaves out capture through excited or hydrogen-like states, other vibrations, Auger capture and light, so a real one can be far larger. The carrier is taken to be in its band, though many oxides trap holes by themselves. A host's atom between the sites, with an empty site beside it, has sometimes just swung aside by about 1 Å, with its bonds whole. A small v is a vacancy.", "notes_with_values_in_HSE06_unless_they_name_another_method": ["Some of these results are doubtful; see the notes after them."], "band_gap_eV": {"HSE06": 2.54, "DD-r²SCAN": 3.35, "HISS": 3.46, "r²SCAN": 1.26}, "level_above_valence_band_eV": {"HSE06": 0.85, "DD-r²SCAN": 1.41, "HISS": 1.49, "r²SCAN": -0.07}, "distance_between_the_minima_u½Å": {"HSE06": 5.83, "DD-r²SCAN": 6.13, "HISS": 6.02, "r²SCAN": 5.94}, "longest_move_of_an_atom_Å": {"HSE06": 0.37, "DD-r²SCAN": 0.39, "HISS": 0.38, "r²SCAN": 0.39}, "part_of_each_relaxation_energy_from_ions_beyond_the_cell_eV": 0.21, "states": [{"charge": 2, "net_spin_μB": 1, "structure_in_HSE06": "One H lies between the sites, with 1 O at 0.96 Å. A 4-fold site of O is empty, 2.72 Å from the H. Of the host's other atoms, these have drawn together: O–Zn from 3.23 to 2.17 Å. Of the host's other atoms, these have drawn apart: Zn–O from 1.98 to 3.10 Å.", "relaxation_is_a_rough_one_from_an_extended_curve_in": "r²SCAN", "relaxation_energy_eV": {"HSE06": 1.05, "DD-r²SCAN": 1.17, "HISS": 1.27, "r²SCAN": 0.76}, "phonon_energy_meV": {"HSE06": 14, "DD-r²SCAN": 14, "HISS": 15, "r²SCAN": 12}, "Huang_Rhys_factor": {"HSE06": 64.0, "DD-r²SCAN": 72.0, "HISS": 74.0, "r²SCAN": 51.0}}, {"charge": 1, "net_spin_μB": 0, "structure_in_HSE06": "One H lies between the sites, with 1 O at 0.96 Å. A 4-fold site of O is empty, 2.88 Å from the H. Of the host's other atoms, these have drawn together: Zn–Zn from 3.21 to 2.53 Å. Of the host's other atoms, these have drawn apart: Zn–O from 1.98 to 2.97 Å.", "relaxation_energy_eV": {"HSE06": 1.12, "DD-r²SCAN": 1.17, "HISS": 1.24, "r²SCAN": 1.0}, "phonon_energy_meV": {"HSE06": 18, "DD-r²SCAN": 18, "HISS": 19, "r²SCAN": 17}, "Huang_Rhys_factor": {"HSE06": 53.0, "DD-r²SCAN": 56.0, "HISS": 59.0, "r²SCAN": 48.0}}], "electron_capture": {"reaction": "v_O–H_i(+2) + e⁻ → v_O–H_i(+1)", "centre": "attractive", "energy_released_eV": {"HSE06": 1.7, "DD-r²SCAN": 1.94, "HISS": 1.98, "r²SCAN": 1.33}, "barrier_on_the_curves_eV": {"r²SCAN": 0.04}, "Marcus's_barrier_eV": {"HSE06": 0.09, "DD-r²SCAN": 0.13, "HISS": 0.1, "r²SCAN": 0.06}, "emitted_light_eV": {"HSE06": 0.58, "DD-r²SCAN": 0.78, "HISS": 0.73, "r²SCAN": 0.33}, "its_width_at_0_K_eV": {"HSE06": 0.36, "DD-r²SCAN": 0.36, "HISS": 0.38}, "absorbed_light_that_frees_the_carrier_eV": {"DD-r²SCAN": 3.11, "HISS": 3.25}, "doubts_on_the_cross_section": "A value over 1.7e-13 cm² passes what s-wave scattering allows at 300 K, so it only shows that the capture is very fast.", "direct_multiphonon_cross_section_at_300_K_cm²": {"HSE06": 2.8e-13, "DD-r²SCAN": 2.1e-14, "HISS": 5.7e-14, "r²SCAN": 2.5e-12}, "its_range_among_the_hybrids_in_decades": 1.1, "in_HSE06": {"coupling_eV_per_u½Å": 0.091, "coupling_taken_at": "v_O–H_i(+1)", "Sommerfeld_factor_at_300_K": 18.0, "coefficient_at_300_K_cm³_per_s": 6.6e-06, "cross_section_cm²": {"150 K": 1.7e-13, "450 K": 4e-13}, "its_activation_energy_near_300_K_eV": 0.02}}, "hole_capture": {"reaction": "v_O–H_i(+1) + h⁺ → v_O–H_i(+2)", "centre": "repulsive", "energy_released_eV": {"HSE06": 0.85, "DD-r²SCAN": 1.41, "HISS": 1.49, "r²SCAN": -0.07}, "barrier_rests_on_an_extended_curve_in": "DD-r²SCAN", "barrier_on_the_curves_eV": {"HSE06": 0.01, "DD-r²SCAN": 0.02, "HISS": 0.01}, "Marcus's_barrier_eV": {"HSE06": 0.01, "DD-r²SCAN": 0.01, "HISS": 0.01, "r²SCAN": 0.26}, "emitted_light_eV": {"DD-r²SCAN": 0.24, "HISS": 0.21}, "absorbed_light_that_frees_the_carrier_eV": {"HSE06": 1.97, "DD-r²SCAN": 2.57, "HISS": 2.73, "r²SCAN": 0.92}, "doubts_on_the_cross_section": "The coupling along the line is very weak, as it is where symmetry forbids it, so other vibrations, or a band just past the edge, may carry the capture.", "direct_multiphonon_cross_section_at_300_K_cm²": {"HSE06": 2.4e-20, "DD-r²SCAN": 2.7e-20, "HISS": 2.9e-20, "r²SCAN": "under 1e-24"}, "its_range_among_the_hybrids_in_decades": 0.1, "in_HSE06": {"coupling_eV_per_u½Å": 0.0005, "coupling_taken_at": "v_O–H_i(+2)", "Sommerfeld_factor_at_300_K": 0.0015, "coefficient_at_300_K_cm³_per_s": 2.1e-13, "cross_section_cm²": {"150 K": 3.5e-21, "450 K": 5.4e-20}, "its_activation_energy_near_300_K_eV": 0.06}}, "agreement_between_methods": {"the_level_lies": {"in the gap's lower half": "HSE06, DD-r²SCAN and HISS", "outside the gap": "r²SCAN"}, "the_lower_barrier_on_the_curves_is": {"the hole's": "HSE06, DD-r²SCAN and HISS", "the electron's": "r²SCAN"}, "the_electron's_capture_is": {"inverted": "HSE06, DD-r²SCAN, HISS and r²SCAN"}, "the_hole's_capture_is": {"not inverted": "HSE06 and r²SCAN", "inverted": "DD-r²SCAN and HISS"}, "range_of_λ_among_the_hybrids_as_percent_of_its_mean": 15}, "atoms_in_HSE06": {"orbital_that_takes_the_carrier": "By Löwdin's projections at x = 0.5 and one k-point, which can make like atoms differ, it has 26% on Zn1 (mostly s), 11% on Zn3 (mostly s), 11% on Zn2 (mostly s) and 7% on Zn4 (mostly s), and 6% on the half of the atoms that is furthest from the defect.", "bonds_and_near_distances_that_change_most_Å_from_+2_to_+1": ["Zn2–Zn3 3.566 → 2.976", "Zn1–Zn3 3.402 → 2.826", "Zn1–Zn2 3.384 → 2.830", "O2–Zn1 2.168 → 2.417", "Zn1–Zn4 2.729 → 2.529", "Zn8–Zn1 2.748 → 2.874", "Zn9–Zn1 2.748 → 2.872", "O2–Zn10 2.138 → 2.049", "Zn3–O3 1.922 → 1.992"], "shortest_distances_between_a_vacancy's_neighbours_Å": ["Zn–Zn 2.73 → 2.53 (3.21 in the perfect crystal)", "Zn–Zn 3.38 → 2.83 (3.24 in the perfect crystal)", "Zn–Zn 3.40 → 2.83 (3.24 in the perfect crystal)", "Zn–Zn 3.57 → 2.98 (3.24 in the perfect crystal)", "Zn–Zn 3.63 → 3.11 (3.21 in the perfect crystal)", "Zn–Zn 3.64 → 3.11 (3.21 in the perfect crystal)"], "columns": "atom | place at x = 0, in Å from the defect's middle | move to x = 1, in Å | moments at x = 0 and 1, in μB | Bader charges likewise", "nearest_atoms": ["H1 | -0.87 -0.49 0.92 | -0.15 -0.09 0.04 | 0.01 0.00 | 0.54 0.55", "O1 | -0.78 -0.45 1.88 | -0.05 -0.03 0.02 | 0.01 0.00 | -1.24 -1.25", "Zn1 | -0.60 -0.36 -1.22 | 0.21 0.13 0.18 | 0.28 0.00 | 0.86 0.67", "Zn2 | 2.63 -0.54 -0.25 | -0.29 0.17 -0.12 | 0.11 0.00 | 1.19 1.06", "Zn3 | 0.85 2.55 -0.23 | 0.00 -0.34 -0.13 | 0.10 0.00 | 1.19 1.06", "Zn4 | 0.95 0.54 -3.27 | 0.04 0.02 0.27 | 0.09 0.00 | 1.19 1.10", "Zn5 | -2.47 0.56 2.41 | -0.02 0.01 0.02 | 0.00 0.00 | 1.31 1.31", "Zn6 | -0.75 -2.43 2.40 | 0.00 -0.02 0.02 | 0.00 0.00 | 1.32 1.31", "Zn7 | 0.93 0.53 2.38 | -0.02 -0.01 -0.03 | 0.01 0.00 | 1.32 1.31", "O2 | -0.74 -0.44 -3.38 | 0.04 0.02 -0.05 | 0.05 0.00 | -1.30 -1.31", "O3 | 0.86 2.35 1.68 | -0.01 -0.03 -0.05 | 0.02 0.00 | -1.29 -1.30", "Zn8 | -2.49 0.57 -2.99 | 0.08 -0.04 0.04 | 0.00 0.00 | 1.30 1.30", "Zn9 | -0.75 -2.46 -3.00 | 0.01 0.09 0.06 | 0.00 0.00 | 1.30 1.30", "Zn10 | -0.78 -0.45 -5.52 | 0.04 0.02 0.04 | 0.00 0.00 | 1.31 1.31"]}, "curves_in_HSE06": {"columns": "x | Q in u½Å | the cell's energy in eV above its own minimum, of v_O–H_i(+2) | of v_O–H_i(+1). Brackets mark a point that the curve leaves out, as one charge's electrons are changing their state there or before it, and a dash one that wasn't obtained.", "points": ["-2.01 | -11.71 | 2.731 | –", "-1.43 | -8.32 | 1.372 | (3.028)", "-0.90 | -5.27 | 0.583 | (2.204)", "-0.42 | -2.44 | 0.131 | 1.516", "0.00 | 0.00 | 0.000 | 0.909", "0.25 | 1.46 | 0.049 | 0.568", "0.50 | 2.91 | 0.202 | 0.279", "0.75 | 4.37 | 0.463 | 0.077", "1.00 | 5.83 | 0.839 | 0.000", "1.35 | 7.84 | (1.526) | 0.187", "1.60 | 9.35 | – | 0.641", "1.86 | 10.81 | – | 1.451", "2.09 | 12.17 | – | 2.665"]}, "repeats": {"HSE06_in_72_sites_at_one_k_point": {"level_above_valence_band_eV": 0.76, "distance_u½Å": 5.41, "relaxation_energies_eV": [1.05, 1.09], "barriers_eV": {"electron": 0.16, "hole": 0.02}, "sum_of_that_cell's_own_two_relaxation_energies_at_those_structures_eV": {"HSE06 in our DFT code": 1.626, "HSE06 in VASP 6.6.1, at 600 eV": 1.626}}}, "host_crystal": {"primitive_cell_Å": ["3.2354 0.0000 0.0000", "-1.6177 2.8020 0.0000", "0.0000 0.0000 5.2115"], "supercell_matrix": [[2, 4, -1], [1, -3, -1], [-4, -3, -1]], "nearest_image_Å": 12.4, "means_over_directions_in_r²SCAN": {"optical_permittivity": 4.36, "static_permittivity": 9.08, "mean_longitudinal_optical_phonon_meV": 70}, "masses_of_one_band_and_valley_in_HSE06": {"electron": {"density_of_states": 0.25, "harmonic_mean": 0.25}, "hole": {"density_of_states": 1.7, "harmonic_mean": 0.7}}}, "notes_on_the_results": {"notes_with_values_in_HSE06_unless_they_name_another_method": ["v_O–H_i(+2) is never the lowest charge (a negative U), by at least 0.71 eV: +3 and +1 are equal at 0.88 eV from the valence band's edge.", "This v_O–H_i(+1) lies 0.68 eV above the lowest that was found at that charge, and so is metastable. The level between the two charges' lowest states is at 0.17 eV from the valence band's edge.", "In the search for starts this pair at +2 lay above its separated parts at every Fermi level, so there it isn't bound, and would last only while they can't move.", "In r²SCAN the level lies outside the gap, so one of the two charges would give up its carrier to a band."]}, "run_times": ["HSE06 relaxation and search for lower electronic states in our DFT code, 4 runs (140 atoms): 17 to 21 s each on one H200.", "HSE06 in our DFT code: both charges' relaxations, the points of both curves, and the searches for lower electronic states, 2 runs (72 to 140 atoms): 64 to 125 s each on one H200.", "HSE06 relaxation of the perfect supercell, and band edges in the primitive cell, in our DFT code, 2 runs (72 to 140 atoms): 13 to 16 s each on one H200.", "HSE06 electron–phonon couplings with the band edges in our DFT code (140 atoms): 90 s on one H200.", "DD-r²SCAN in our DFT code: both charges' relaxations, the points of both curves, and the searches for lower electronic states (140 atoms): 179 s on one H100.", "DD-r²SCAN relaxation of the perfect supercell, and band edges in the primitive cell, in our DFT code (140 atoms): 17 s on one H200.", "HISS in our DFT code: both charges' relaxations, the points of both curves, and the searches for lower electronic states (140 atoms): 194 s on one H200.", "HISS relaxation of the perfect supercell, and band edges in the primitive cell, in our DFT code (140 atoms): 26 s on one H200.", "r²SCAN in our DFT code: both charges' relaxations, the points of both curves, and the searches for lower electronic states (140 atoms): 460 s on 32 vCPUs (AMD EPYC).", "r²SCAN relaxation of the perfect supercell, and band edges in the primitive cell, in our DFT code (140 atoms): 12 s on 32 vCPUs (AMD EPYC)."]}